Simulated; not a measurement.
{"formula": "Sr2MnPd3Ge4", "space_group": "P-4m2", "property": "Bader charges", "method": {"name": "r²SCAN, with Bader's analysis of the density", "program": "our DFT code", "known_error": "In our tests on over 100 crystals, our DFT code's and VASP's mean charges of an element differed by 0.01 e in the median, and by about 0.3 e at most, in perchlorates, where our DFT code's match a calculation with all the electrons."}, "notes": ["Sites are numbered by element in the order of the structure's list, and are given only where an element's atoms differ by 0.05 e or more.", "A Bader charge is not an oxidation state: in a salt it's usually smaller, and in an alloy it also counts how the atoms share the space.", "Our own script averages the atoms' charges, and gives any maximum of the density on a bond between two like atoms of a non-metal or metalloid to those atoms.", "Electrons between the atoms, as in an electride, count as an atom's unless the density has a maximum there.", "The remaining notes are on the crystal's structure and ground state.", "r²SCAN can give a metal moments that are too large, or that the real one lacks, and can choose the wrong order."], "caution": "The crystal's structure or ground state is in some doubt; see the notes after the results.", "values": {"mean_charges_e": {"Sr": 1.4, "Mn": 0.56, "Pd": -0.76, "Ge": -0.27}, "charges_of_unlike_sites_e": {"Pd1": -0.71, "Pd2": -0.79, "Ge1": 0.02, "Ge2": 0.03, "Ge3": -0.56}, "mean_basin_volumes_Å3": {"Sr": 18.3, "Mn": 15.0, "Pd": 22.0, "Ge": 20.5}}, "structure": {"cell": {"a": 4.367, "c": 10.457}, "sites": [["Sr", "2g", 0, 0.5, 0.2533], ["Mn", "1a", 0, 0, 0], ["Pd", "1b", 0.5, 0.5, 0], ["Pd", "2g", 0, 0.5, 0.6247], ["Ge", "1c", 0.5, 0.5, 0.5], ["Ge", "1d", 0, 0, 0.5], ["Ge", "2g", 0, 0.5, 0.8719]], "relaxed_in": "r²SCAN", "starting_structure": "a calculated one from the Alexandria database"}, "ground_state": {"method": "r²SCAN", "program": "our DFT code", "energy_above_hull_meV_per_atom": 37, "magnetic_order": "ferromagnetic", "kind_of_order_is_decided_in_this_method": false}, "notes_on_the_results": {"notes": ["The remaining notes are on the crystal's structure and ground state.", "The magnetic order is undecided, since the lowest states are too close to rank with confidence."]}, "run_times": {"this_property": ["Our DFT code, r²SCAN single point with Bader charges (10 atoms, 512 k-points, spin-polarised): 52 s on 16 vCPUs (AMD EPYC)."]}}